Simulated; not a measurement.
{"formula": "HfZr2Au4Sn4", "space_group": "I-42m", "property": "elastic stiffness", "method": {"name": "r²SCAN, from the stresses under strains of about 1% with the atoms relaxed, at 0 K", "program": "dft", "known_error": "In our tests of r²SCAN on semiconductors and insulators without moments, the bulk modulus was typically 6% from the measured one (167 crystals), and the shear modulus 4%, mostly too high (57)."}, "notes": ["The constants are the independent ones, in Voigt's notation, with x along a and y in the plane of a and b.", "The first three moduli are a polycrystal's, as Hill's means of Reuss's and Voigt's bounds, and they give the sound speeds and the Debye temperature. The hydrostatic bulk modulus is a single crystal's, in the limit of zero pressure. The minimum conductivity is Cahill's estimate of what vibrations alone would carry in the same solid fully disordered, at high temperature, and isn't the crystal's.", "An elastically stable crystal can still have unstable vibrations.", "The values leave out spin–orbit coupling.", "The remaining notes are on the crystal's structure and ground state.", "In an intermetallic compound, boride, carbide or silicide of a transition metal, the gap in r²SCAN can be too wide as well as too narrow."], "values": {"bulk_modulus_GPa": 104, "shear_modulus_GPa": 42.3, "young_modulus_GPa": 112, "poisson_ratio": 0.32, "elastically_stable": true, "elastic_constants_GPa": {"C11": 146, "C12": 86.6, "C13": 82.3, "C33": 141, "C44": 51.3, "C66": 56.4}, "density_g_per_cm3": 10.1, "hydrostatic_bulk_modulus_GPa": 104, "bulk_modulus_bounds_GPa": [104, 104], "shear_modulus_bounds_GPa": [40.7, 43.9], "universal_anisotropy_index": 0.39, "bulk_over_shear_modulus": 2.45, "young_moduli_along_x_y_z_GPa": [83.0, 83.0, 82.3], "linear_compressibilities_along_x_y_z_per_TPa": [3.04, 3.04, 3.56], "longitudinal_sound_speed_km_per_s": 3.98, "transverse_sound_speed_km_per_s": 2.04, "mean_sound_speed_km_per_s": 2.29, "debye_temperature_K": 236, "minimum_lattice_thermal_conductivity_W_per_m_K": 0.54}, "structure": {"cell": {"a": 6.431, "c": 12.877}, "sites": [["Hf", "2a", 0, 0, 0], ["Zr", "4d", 0, 0.5, 0.25], ["Au", "8i", 0.2375, 0.2375, 0.1267], ["Sn", "4c", 0, 0.5, 0], ["Sn", "4e", 0, 0, 0.2661]], "relaxed_in": "r²SCAN", "starting_structure": "a calculated one from the Open Quantum Materials Database"}, "ground_state": {"method": "r²SCAN", "program": "dft", "energy_above_hull_meV_per_atom": 0, "magnetic_order": "none"}, "run_times": {"this_property": ["r²SCAN relaxation in a fixed cell for the elastic constants, 5 runs (11 atoms, 200 k-points): from 8 s (1 step) to 40 s (4 steps) on 16 vCPUs, summing to 2.5 min."]}}